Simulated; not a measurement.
{"material": "amorphous Ta₆₀Si₂₀N₂₀", "nominal_atomic_percent": {"N": 20, "Si": 20, "Ta": 60}, "how_its_cells_were_made": "The learned potential PET-MAD-S 1.6 cooled 6 melts of about 100 atoms (starting temperature 4300 to 4400 K) at 94 to 98 K/ps, with its pressure corrected to DFT's, to 45% of their starting temperature, and then to 300 K in a few ps. VASP, in r²SCAN at one k-point, without spin, then relaxed each glass's atoms and volume at 0 K. Springs keep nitrogen atoms from pairing while a cell is hot, so a real melt might lose that nitrogen as gas. So fast a quench leaves more disorder than a real glass has, and the composition may really crystallise or unmix. A quench can leave far fewer Si–N bonds than a sputtered film has.", "cells": 6, "density": {"method": "The volume that VASP's r²SCAN gave after the learned potential's quench.", "known_error": "Against 31 measured amorphous metals it was 3% high on average, and its root-mean-square error in a change was 9%.", "g_per_cm3": 13.0}, "resistivity": {"method": "Calculated by the Kubo–Greenwood formula, in r²SCAN without spin, by our plane-wave PAW DFT code, at 500 eV on a shifted 3×3×3 mesh. The formula's delta function is broadened to a half-width of 0.1 eV at 1/e of its height. The cells' conductivities are averaged over the axes and then over the cells. The structure is VASP's relaxed one, with no thermal motion, so the temperature enters only by the Fermi function. Spin–orbit coupling, localisation beyond the cell, and a real sample's impurities, voids and surfaces are left out.", "known_error": "It narrowly missed our bar on 93 measured amorphous metals with under 40% of Mn, Fe and Co. It was about 10% low on average, and the root-mean-square error of the logarithm was 26% (32% among films), against 53% for one constant. By a split made afterwards, the 71 that are based on transition metals give 21% against 28%, with 83% of clearly different pairs in the right order, where our bar is 85%. All ten that measure over 300 µΩ cm came out at 0.4 to 0.7 of that. Only one of the 93 held nitrogen, and none was a boride or phosphide of an early transition metal.", "numerical_tests": "In tests on other cells, a 4×4×4 mesh moved seven resistivities by −2 to +7%. In PBEsol, 200 atoms moved three glasses' by about 1%, and raised a better conductor's by 19%. Our own sum on VASP's matrix elements agreed within 3% in three cells, in r²SCAN and PBEsol.", "cautions": ["Some of these results are doubtful; see the notes after them."], "at_300_k_microohm_cm": 223.0, "its_standard_error_over_the_cells": 6.0, "by_cell_microohm_cm": {"1": 228.0, "2": 230.0, "3": 197.0, "4": 228.0, "5": 221.0, "6": 239.0}, "at_other_broadenings_microohm_cm": {"0.05 eV": 242.0, "0.2 eV": 210.0, "0.4 eV": 195.0}, "notes_on_the_results": {"cautions": ["In cell 1, Bragg reflections are stronger than in most of our glasses, and such partial order can lower the resistivity.", "In cells 1, 4, 5 and 6, the program found no broadening at which the conductivity is level at 300 K.", "The ten checked alloys that were calculated at over 200 µΩ cm came out at 0.5 to 1.4 of their measured values, and mostly too low."]}}, "thermal_conductivity": {"method": "The electrons' part is from the same Kubo–Greenwood sums, in r²SCAN without spin, by our plane-wave PAW DFT code. The vibrations' part is by the harmonic theory of Allen and Feldman, in r²SCAN without spin, by our plane-wave PAW DFT code. That relaxed the atoms of cells 1 and 2 again, and found the force constants by perturbation theory, at 500 eV and Γ with the levels smeared by 0.2 eV. They were interpolated to 4×4×4 wavevectors, and the theory's delta function was given a standard deviation of 0.56 to 0.57 meV. The structure is frozen at every temperature. Anharmonicity and the long free paths of sound waves are left out.", "known_error": "It failed our check on 17 totals from laboratories, with a root-mean-square error of the logarithm of 44%, against 42% for a guess from one resistivity for all. Without one paper's three Fe–Sn films, whose values are indirect, those are 27 and 39%. By a split made afterwards, the seven non-magnetic ones, all bulk glasses of Zr or Pd, give 9 and 15%, but are too few to judge by. The electrons' part has the resistivity's error. In five non-magnetic glasses the vibrations' part was 0.4 to 0.8 of what the measured total leaves after the Wiedemann–Franz law. Only room temperature was compared.", "total_at_300_k_w_per_m_k": 3.73, "electrons_part_at_300_k_w_per_m_k": 3.31, "their_lorenz_number_v2_per_k2": 2.47e-08, "vibrations_part_at_300_k_w_per_m_k": 0.42, "total_by_temperature_w_per_m_k": {"100 K": 1.44, "150 K": 2.02, "200 K": 2.59, "250 K": 3.16, "300 K": 3.73, "400 K": 4.9, "500 K": 6.09, "600 K": 7.3}}, "thermopower": {"method": "The same Kubo–Greenwood sums, in r²SCAN without spin, by our plane-wave PAW DFT code.", "known_error": "It isn't converged in the mesh or the broadening, and halving or doubling that flipped its sign in about a third of 270 alloys. In three papers' nine glasses, eight of them based on Ca or Ga, its sign was right, and its root-mean-square error was 4 µV/K, against 6 for guessing zero. It didn't follow their changes with composition.", "at_300_k_microvolt_per_k": -0.3, "its_standard_error_over_the_cells": 2.0, "at_other_broadenings_microvolt_per_k": {"0.05 eV": 2.7, "0.2 eV": -1.2}}, "density_of_states": {"method": "Our sums over the same levels, in r²SCAN without spin, by our plane-wave PAW DFT code, each broadened by exp(−x²/s²) with s = 0.15 eV, and counting both spins.", "known_error": "It wasn't checked against measurements. A measured Sommerfeld coefficient is larger than the bare one, by the electrons' coupling to vibrations and spins.", "at_the_fermi_level_per_ev_and_atom": 0.42, "bare_sommerfeld_coefficient_mj_per_k2_and_mole_of_atoms": 0.99, "by_depth_below_the_fermi_level_per_ev_and_atom": {"0.5 eV": 0.5, "1 eV": 0.57, "1.5 eV": 0.66, "2 eV": 0.7, "2.5 eV": 0.67, "3 eV": 0.55, "3.5 eV": 0.5, "4 eV": 0.48, "4.5 eV": 0.45, "5 eV": 0.42, "5.5 eV": 0.44, "6 eV": 0.48, "6.5 eV": 0.51, "7 eV": 0.45, "7.5 eV": 0.31, "8 eV": 0.16}}, "thermodynamics": {"method": "Our harmonic sums over the modes of cells 1 and 2, in r²SCAN without spin, by our plane-wave PAW DFT code, at constant volume and with no part for electrons or spins.", "known_error": "They weren't checked against measurements. They leave out anharmonicity, expansion, the glass transition and the configurational entropy.", "heat_capacity_j_per_g_k": {"100 K": 0.108, "150 K": 0.14, "200 K": 0.16, "250 K": 0.174, "300 K": 0.184, "400 K": 0.195, "500 K": 0.201, "600 K": 0.204}, "vibrational_entropy_at_300_k_j_per_k_and_mole_of_atoms": 28.8, "zero_point_energy_mev_per_atom": 46.4}, "run_times": ["r²SCAN ground state and Kubo–Greenwood sums in our DFT code, 6 runs (100 atoms): 177 to 202 s each on 16 vCPUs (AMD EPYC).", "r²SCAN relaxation, perturbation theory and Allen–Feldman sums in our DFT code, 2 runs (100 atoms): 608 to 620 s each on 16 vCPUs (AMD EPYC)."]}